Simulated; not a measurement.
{"formula": "Ca2MgRh4P3", "space_group": "P-4m2", "property": "orbital make-up of the electronic states", "method": {"name": "r²SCAN, with Löwdin's projections of the states", "program": "our DFT code", "known_error": "In our tests on 61 crystals, our DFT code and VASP agreed within 0.05 eV on a centre and 1 point on a share nine times in ten, but another choice of orbitals often changes a share by 10 to 60% of itself, and typically moves a centre by 0.1 eV, or by 0.3 for an early metal's d and 0.7 for a metal's p."}, "notes": ["Our DFT code projects the states on free atoms' orbitals, made orthogonal by Löwdin's method, and our own script averages over energy, so counts and shares are approximate.", "A shell's centre is the mean energy of the middle 80% of its filled states, over all its element's atoms, and its marks are the means around their 10% and 90% points. Its count includes its share of the bonds, so a formally empty shell has one too.", "Energies are from the Fermi level, and states are counted down to −12 eV, or −17 for P 3p. A shell may have gaps between its marks, so its centre is a mean and needn't be a level. Weight in a distant band can pull a mark far out, and the centre too.", "Densities of states are of both spins, and are converged to about 5%, except beside narrow peaks and in dips. Those at the Fermi level are averaged over about 0.1 eV, so beside a steep edge they take in its tail.", "The rest of the states lies in shells that aren't named, such as most elements' outer s, or in no orbital, as between the atoms. Most metals' empty p shells aren't projected on, so their neighbours' counts and shares take in part of that weight.", "The empty d shell of Ca is projected on for the shares, and not for the counts.", "The d shell of Ca is wide enough to take in part of the neighbours' states, so its weight at the Fermi level can be too high."], "structure": {"cell": {"a": 4.009, "c": 10.209}, "sites": [["Ca", "2g", 0, 0.5, 0.2532], ["Mg", "1a", 0, 0, 0], ["Rh", "1c", 0.5, 0.5, 0.5], ["Rh", "1d", 0, 0, 0.5], ["Rh", "2g", 0, 0.5, 0.8499], ["P", "1b", 0.5, 0.5, 0], ["P", "2g", 0, 0.5, 0.6297]], "relaxed_in": "r²SCAN", "starting_structure": "a calculated one from the Alexandria database"}, "values": {"filled_shells": {"Rh 4d": {"electrons_per_atom": 8.5, "centre_eV": -2.95, "lower_mark_eV": -5.5, "upper_mark_eV": -1.2}, "P 3p": {"electrons_per_atom": 3.8, "centre_eV": -4.48, "lower_mark_eV": -6.2, "upper_mark_eV": -0.8}}, "states_at_the_fermi_level_per_eV_per_atom": 0.36, "mean_states_per_eV_per_atom_in_ranges_from_the_fermi_level": {"−1.5 to 0 eV": 0.51, "−0.3 to 0 eV": 0.66, "0 to 0.3 eV": 0.26, "0 to 1.5 eV": 0.44}, "shares_at_the_fermi_level_percent": {"Rh 4d": 43, "P 3p": 28, "Ca 3d": 14, "the rest": 14}, "states_at_the_fermi_level_per_eV_per_atom_of_its_element": {"Ca 3d": 0.25, "Rh 4d": 0.39, "P 3p": 0.34}}, "ground_state": {"method": "r²SCAN", "program": "our DFT code", "energy_above_hull_meV_per_atom": 52, "magnetic_order": "none"}, "notes_on_the_results": {"notes": ["Within 1.5 eV of the Fermi level the density of states, per eV and atom and averaged over about 0.1 eV, is highest (0.76) at −1.30 eV. It stays above half of that from −2.83 to −0.83 eV, which reaches beyond those 1.5 eV. Within 1.5 eV of the Fermi level it is lowest (0.25) at +0.15 eV."]}, "run_times": {"this_property": ["Our DFT code, r²SCAN single point with density of states, 2 runs (10 atoms, 324 k-points, 1,792-point k-mesh for the density of states): 19 to 27 s each on 16 vCPUs (AMD EPYC).", "Of these, the runs added for the analysis of the shells (methods run: r²SCAN) used 7.2 vCPU-minutes.", "Of these, the runs added for the analysis of the Fermi level (methods run: r²SCAN) used 5.1 vCPU-minutes.", "A calculation may also rest on runs that weren't added for it."]}}